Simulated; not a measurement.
{"material": "amorphous SiO₂/largely crystalline HfO₂ with an oxide layer of 50% La and 50% Lu, at 10.9×10¹⁴ cations/cm²", "family": "thinner and thicker dipole layers between amorphous silica and largely crystalline hafnia", "design": {"dopant": "La", "codopant": "Lu", "share": 50, "cations": 12}, "added_cations_1e14_per_cm2": {"La": 5.44, "Lu": 5.44}, "method": "Learned potentials made this structure. NEP89 quenched the two films, and PET-MAD relaxed them, and then, with every mass set to 25 u, melted the middle of the stack at 5000 K, held it at 3200 K for 4.5 ps, cooled it to 1400 K in 9 ps and then to 100 K, and relaxed it. r²SCAN at 500 eV (PAW, Γ point, dipole correction) then relaxed it for up to 12 steps, towards 0.12 eV/Å. Atoms tagged 0 stayed where the potentials put them, and those tagged 2 moved as one body. The undoped stacks' and crystalline oxides' values were calculated beforehand in the DFT code, with the same PAW files. A threshold shift is the vacuum step of a blank, which is the same stack with a layer of HfO₂, less this stack's. The blank's layer has as many cations as this one. What HSE06 adds to the blank is taken from a blank with eight. No cell was tested for whether bonds still join the silica to the hafnia.", "check_against_measurements": "At this dose the method failed its check. With La, Al and Y, mean shifts from the blank were 0.37 V off, where predicting no shift gives 0.29, though the three came out in the measured order. From the stack with no layer, which wasn't the check's zero, they were 0.20 V off. The measured values were interpolated or scaled from other doses, and the other elements and quantities are unchecked at this one. Measured with La alone, in other stacks: −55 mV for each 10¹⁴/cm² (Suarez-Segovia et al., IEEE Electron Device Letters), and −0.35 V from a cap of unknown dose (Sato et al., VLSI Symposium 2008). No measured shift was compared for Lu.", "limits": "There is no silicon channel, gate metal or fixed charge, and the layer was put at the interface by hand. The potentials have no explicit long-range electrostatics. PET-MAD's energies favour large dipoles more than r²SCAN's do, so it probably exaggerates differences between layers. The slab's free faces can set its gap. The melt's height is fixed by an assumed volume for each oxide, which the added thickness mostly repeats.", "note": "This is one small glass. Its step scatters from glass to glass by 0.6 to 1.2 V, depending on the layer, so only the mean of many is a prediction. A state's shares are as the DFT code divides it among the atoms, and another division would give other shares.", "zero_of_the_shifts": "The blank only adds HfO₂ to HfO₂, which should shift nothing, yet its vacuum step lies 0.41 ± 0.05 V from that of the stack with no layer, for an unknown cause. So the zero of these shifts is unsure by about that much, and those from the blank were mostly more negative than the measured ones.", "threshold_shift_of_all_cells_V": {"mean": -0.626, "standard_error": 0.07, "cells": 127, "mean_from_the_stack_with_no_layer": -0.213}, "r2SCAN": {"vacuum_step_hafnia_less_silica_eV": 0.667, "slab_gap_eV": 1.314, "highest_filled_state_shares": {"O": 0.94, "Si": 0.0, "Hf": 0.03, "Lu": 0.01, "La": 0.02}, "lowest_empty_state_shares": {"O": 0.43, "Si": 0.57, "Hf": 0.0, "Lu": 0.0, "La": 0.0}, "threshold_shift_V": -2.445, "largest_force_left_eV_per_angstrom": 0.115, "dopants": {"La": {"effective_coordination_number": 6.36, "oxygen_bond_angstrom": 2.51, "share_of_its_oxygens_on_Si": 0.24, "share_of_its_oxygens_on_Hf": 0.73}, "Lu": {"effective_coordination_number": 5.12, "oxygen_bond_angstrom": 2.184, "share_of_its_oxygens_on_Si": 0.54, "share_of_its_oxygens_on_Hf": 0.38}}, "Si_O_Si_bridges": 40, "oxygens_on_one_Si": 15, "O_O_bonds": 0}, "structure_from_the_learned_potentials": {"cell_angstrom": [10.5, 10.5, 31.0], "elements": "O O O Si O O Si Si O O O O O O Si O O Si Si O O O Si O O Si Si Si Si O O O Si Si O O O O O O O O O Si O Si O O O O O O Si Si Si O Si O Si O Si O O Si O Si Si O O O O O O O Hf O O O Hf O O O Hf O O O O Hf Hf Hf O Hf Hf Hf O Hf Hf O Hf O Hf Hf O O O Hf Hf O O O O O Hf O O O Hf O O O Hf Hf O Hf O Hf Hf O O O O O O O O O Hf O O O O O O O O Lu O O O La La O O O Lu Lu Lu La La O O O Lu La O O O La O O O O Lu O", "tags": "001010111011001110000110000011110101011110001100110011000111111100001100212122211211121222112121112111212212211112122212222121111112221122221212111111111111111111111111111111", "positions_angstrom": [[1.993, 1.491, 9.009], [4.124, 2.274, 7.612], [9.532, 0.335, 12.517], [9.264, 4.665, 6.088], [6.664, 4.963, 9.194], [5.684, 2.677, 5.581], [4.588, 8.95, 9.4], [3.857, 2.314, 11.399], [5.372, 9.472, 10.708], [8.797, 4.752, 7.643], [6.918, 6.991, 11.053], [1.04, 7.136, 10.56], [2.145, 7.383, 8.072], [10.11, 0.345, 8.765], [3.993, 5.059, 12.371], [5.661, 4.364, 16.432], [3.629, 3.143, 9.984], [0.971, 0.713, 8.002], [4.201, 2.12, 6.006], [4.209, 0.537, 5.644], [8.827, 8.846, 6.098], [4.209, 10.047, 13.24], [8.64, 10.492, 9.338], [0.707, 1.694, 6.719], [6.186, 9.282, 6.077], [2.077, 8.446, 6.84], [9.853, 7.606, 6.407], [4.667, 9.713, 6.465], [2.086, 8.361, 11.207], [9.076, 8.082, 12.567], [8.065, 3.404, 12.461], [9.04, 5.708, 11.546], [0.854, 7.152, 9.037], [9.116, 4.093, 11.482], [7.365, 2.613, 7.712], [4.304, 3.431, 12.494], [4.688, 10.034, 8.054], [2.844, 7.748, 12.411], [2.362, 5.053, 12.264], [0.879, 9.382, 11.676], [0.259, 5.474, 13.893], [10.065, 7.369, 8.034], [2.804, 2.816, 5.434], [7.881, 3.848, 8.629], [3.002, 8.905, 9.968], [5.264, 10.327, 12.085], [1.689, 9.894, 7.444], [1.978, 3.761, 7.71], [0.137, 3.634, 11.92], [4.702, 5.613, 10.999], [3.549, 8.567, 6.164], [7.71, 10.076, 8.101], [2.017, 6.51, 16.561], [1.099, 4.392, 13.086], [2.926, 2.761, 8.579], [8.186, 3.61, 5.415], [1.425, 3.113, 6.325], [5.196, 7.425, 9.131], [8.021, 6.787, 12.226], [9.025, 9.25, 10.339], [5.898, 6.191, 10.052], [7.899, 1.119, 10.136], [6.655, 10.273, 12.94], [9.71, 9.382, 11.805], [9.304, 6.249, 5.671], [7.235, 2.443, 6.089], [7.643, 9.903, 6.49], [7.726, 0.898, 5.799], [8.832, 3.606, 9.921], [2.608, 1.43, 11.8], [0.268, 4.088, 5.754], [0.856, 7.983, 5.856], [8.386, 4.861, 25.533], [9.631, 8.447, 21.927], [1.842, 3.108, 25.157], [9.186, 0.288, 16.808], [8.384, 1.362, 25.528], [0.37, 10.11, 23.771], [9.757, 8.359, 24.058], [4.827, 1.178, 21.993], [9.615, 8.038, 17.552], [0.368, 3.111, 23.769], [4.461, 8.375, 18.237], [0.811, 1.656, 17.897], [4.245, 6.828, 19.882], [3.093, 10.116, 23.573], [4.789, 9.793, 19.813], [1.842, 10.109, 25.159], [1.843, 6.608, 25.152], [7.093, 6.609, 25.16], [5.985, 9.525, 17.36], [2.039, 2.589, 19.239], [4.509, 8.361, 24.055], [3.479, 10.212, 21.275], [3.137, 8.361, 25.525], [0.291, 10.057, 21.181], [8.688, 6.536, 21.28], [3.273, 2.968, 17.587], [7.089, 3.108, 25.157], [7.042, 5.268, 21.61], [8.87, 3.094, 21.418], [9.283, 1.503, 18.479], [0.694, 1.36, 25.585], [7.128, 7.848, 20.839], [3.137, 4.858, 25.523], [9.756, 1.359, 24.057], [8.049, 9.333, 17.44], [5.945, 8.363, 25.585], [5.618, 3.108, 23.767], [3.312, 9.944, 17.608], [9.584, 1.224, 21.934], [7.672, 8.699, 15.575], [5.242, 3.182, 21.104], [3.095, 6.611, 23.569], [4.643, 8.435, 22.024], [5.621, 6.611, 23.771], [4.504, 1.358, 24.057], [0.696, 4.862, 25.583], [8.36, 5.701, 16.752], [8.344, 10.11, 23.574], [7.092, 10.109, 25.157], [9.754, 4.86, 24.058], [8.387, 8.359, 25.531], [9.816, 6.225, 18.28], [0.696, 8.357, 25.584], [5.561, 6.648, 21.392], [7.061, 4.603, 17.891], [7.625, 0.24, 19.051], [1.944, 8.828, 21.157], [10.061, 2.859, 19.849], [7.08, 2.335, 20.965], [8.343, 6.609, 23.575], [0.371, 6.609, 23.763], [5.944, 4.859, 25.582], [10.474, 6.701, 20.096], [9.743, 4.858, 21.965], [4.508, 4.859, 24.053], [5.943, 1.359, 25.584], [3.09, 3.105, 23.57], [3.135, 1.361, 25.533], [4.409, 4.904, 21.908], [8.34, 3.113, 23.573], [1.47, 7.693, 15.586], [5.623, 10.11, 23.764], [3.949, 2.195, 19.929], [5.861, 9.865, 15.048], [5.597, 4.166, 19.317], [1.87, 0.905, 20.752], [4.562, 5.545, 13.777], [9.474, 6.937, 15.045], [1.121, 9.969, 17.068], [1.59, 10.413, 14.696], [3.186, 5.494, 16.12], [10.146, 10.207, 19.391], [1.077, 1.208, 13.15], [2.871, 8.714, 14.259], [3.942, 5.144, 18.246], [3.846, 3.244, 15.282], [5.222, 1.239, 18.016], [1.617, 3.12, 13.988], [5.545, 6.693, 17.59], [2.665, 7.224, 17.898], [7.668, 1.439, 12.096], [6.981, 10.213, 21.321], [2.236, 4.548, 19.631], [5.23, 1.372, 11.471], [7.85, 2.815, 17.895], [2.054, 6.384, 21.153], [8.288, 5.51, 19.388], [0.703, 5.648, 16.988], [5.162, 1.294, 15.732], [7.459, 6.457, 13.695], [5.725, 6.363, 15.357], [4.606, 8.188, 15.316]]}, "structure_after_r2SCAN": {"cell_angstrom": [10.5, 10.5, 31.0], "elements": "O O O Si O O Si Si O O O O O O Si O O Si Si O O O Si O O Si Si Si Si O O O Si Si O O O O O O O O O Si O Si O O O O O O Si Si Si O Si O Si O Si O O Si O Si Si O O O O O O O Hf O O O Hf O O O Hf O O O O Hf Hf Hf O Hf Hf Hf O Hf Hf O Hf O Hf Hf O O O Hf Hf O O O O O Hf O O O Hf O O O Hf Hf O Hf O Hf Hf O O O O O O O O O Hf O O O O O O O O Lu O O O La La O O O Lu Lu Lu La La O O O Lu La O O O La O O O O Lu O", "tags": "001010111011001110000110000011110101011110001100110011000111111100001100212122211211121222112121112111212212211112122212222121111112221122221212111111111111111111111111111111", "positions_angstrom": [[1.993, 1.491, 9.009], [4.124, 2.274, 7.612], [9.647, 0.379, 12.423], [9.264, 4.665, 6.088], [6.706, 4.978, 9.159], [5.684, 2.677, 5.581], [4.662, 8.958, 9.374], [3.979, 2.397, 11.352], [5.465, 9.525, 10.635], [8.797, 4.752, 7.643], [7.043, 7.067, 10.944], [1.127, 7.113, 10.543], [2.145, 7.383, 8.072], [10.11, 0.345, 8.765], [4.148, 5.169, 12.31], [5.826, 4.559, 16.291], [3.671, 3.198, 9.936], [0.971, 0.713, 8.002], [4.201, 2.12, 6.006], [4.209, 0.537, 5.644], [8.827, 8.846, 6.098], [4.339, 10.145, 13.137], [8.642, 10.495, 9.336], [0.707, 1.694, 6.719], [6.186, 9.282, 6.077], [2.077, 8.446, 6.84], [9.853, 7.606, 6.407], [4.667, 9.713, 6.465], [2.174, 8.356, 11.164], [9.227, 8.104, 12.478], [8.322, 3.487, 12.474], [9.144, 5.766, 11.326], [0.854, 7.152, 9.037], [9.277, 4.155, 11.388], [7.365, 2.613, 7.712], [4.467, 3.534, 12.405], [4.688, 10.034, 8.054], [2.943, 7.786, 12.376], [2.528, 5.143, 12.18], [0.968, 9.403, 11.545], [0.335, 5.578, 13.66], [10.065, 7.369, 8.034], [2.804, 2.816, 5.434], [7.881, 3.848, 8.629], [3.09, 8.878, 9.922], [5.392, 10.409, 11.989], [1.689, 9.894, 7.444], [1.978, 3.761, 7.71], [0.337, 3.749, 11.702], [4.796, 5.712, 10.914], [3.549, 8.567, 6.164], [7.71, 10.076, 8.101], [2.139, 6.625, 16.422], [1.229, 4.492, 12.938], [2.926, 2.761, 8.579], [8.186, 3.61, 5.415], [1.425, 3.113, 6.325], [5.305, 7.47, 9.042], [8.169, 6.825, 12.096], [9.061, 9.246, 10.297], [6.0, 6.258, 9.986], [7.925, 1.13, 10.135], [6.792, 10.326, 12.82], [9.815, 9.421, 11.726], [9.304, 6.249, 5.671], [7.235, 2.443, 6.089], [7.643, 9.903, 6.49], [7.726, 0.898, 5.799], [8.867, 3.578, 9.881], [2.74, 1.509, 11.757], [0.268, 4.088, 5.754], [0.856, 7.983, 5.856], [8.718, 5.118, 25.3], [9.891, 8.684, 21.711], [2.174, 3.365, 24.924], [9.342, 0.426, 16.591], [8.715, 1.619, 25.296], [0.702, 10.367, 23.539], [10.088, 8.616, 23.825], [5.126, 1.395, 21.77], [9.775, 8.196, 17.357], [0.7, 3.368, 23.537], [4.619, 8.566, 18.018], [1.0, 1.818, 17.675], [4.418, 7.059, 19.701], [3.425, 10.373, 23.341], [4.954, 10.022, 19.547], [2.174, 10.366, 24.926], [2.174, 6.865, 24.92], [7.425, 6.866, 24.928], [6.165, 9.728, 17.179], [2.241, 2.782, 19.022], [4.84, 8.618, 23.822], [3.721, 10.475, 21.056], [3.468, 8.618, 25.292], [0.53, 10.294, 20.971], [8.938, 6.772, 21.104], [3.487, 3.132, 17.414], [7.421, 3.366, 24.925], [7.307, 5.529, 21.448], [9.111, 3.357, 21.179], [9.488, 1.674, 18.262], [1.025, 1.617, 25.352], [7.395, 8.05, 20.528], [3.468, 5.116, 25.291], [10.088, 1.616, 23.825], [8.217, 9.488, 17.253], [6.277, 8.62, 25.353], [5.95, 3.365, 23.534], [3.49, 10.091, 17.307], [9.88, 1.496, 21.695], [7.781, 8.763, 15.406], [5.471, 3.388, 20.92], [3.427, 6.868, 23.336], [5.01, 8.726, 21.784], [5.953, 6.868, 23.538], [4.836, 1.616, 23.825], [1.027, 5.119, 25.35], [8.471, 5.9, 16.579], [8.676, 10.367, 23.341], [7.423, 10.366, 24.925], [10.086, 5.117, 23.825], [8.718, 8.616, 25.298], [9.971, 6.38, 18.118], [1.027, 8.614, 25.351], [5.81, 6.894, 21.156], [7.268, 4.724, 17.729], [7.855, 0.394, 18.855], [2.206, 9.072, 20.975], [10.251, 3.079, 19.576], [7.324, 2.578, 20.737], [8.675, 6.866, 23.342], [0.703, 6.866, 23.531], [6.276, 5.116, 25.349], [10.673, 6.955, 19.865], [10.049, 5.101, 21.733], [4.839, 5.116, 23.82], [6.274, 1.616, 25.351], [3.421, 3.362, 23.338], [3.467, 1.618, 25.3], [4.695, 5.148, 21.684], [8.672, 3.37, 23.341], [1.58, 7.786, 15.421], [5.954, 10.368, 23.532], [4.161, 2.398, 19.755], [5.987, 9.997, 14.943], [5.809, 4.368, 19.143], [2.093, 1.13, 20.522], [4.764, 5.674, 13.677], [9.651, 7.055, 14.919], [1.271, 10.077, 16.96], [1.703, 10.507, 14.557], [3.298, 5.612, 15.981], [10.382, 10.392, 19.179], [1.173, 1.32, 13.083], [3.018, 8.827, 14.185], [4.151, 5.327, 18.067], [4.045, 3.398, 15.148], [5.468, 1.443, 17.866], [1.716, 3.239, 13.871], [5.723, 6.901, 17.436], [2.78, 7.386, 17.731], [7.792, 1.54, 12.098], [7.224, 10.404, 21.132], [2.436, 4.734, 19.435], [5.353, 1.458, 11.381], [7.999, 2.924, 17.644], [2.266, 6.621, 20.929], [8.524, 5.57, 19.224], [0.805, 5.765, 16.802], [5.391, 1.483, 15.535], [7.624, 6.469, 13.552], [5.998, 6.539, 15.243], [4.752, 8.31, 15.232]]}, "run_times": ["melt and quench of 2 cells with the learned potential PET-MAD, 64 runs (174 atoms): 2,757 to 5,370 s each on 4 vCPUs (AMD EPYC, Intel Xeon).", "r²SCAN relaxation, 128 runs (174 atoms): 119 to 1,285 s each on 16 vCPUs (AMD EPYC, Intel Xeon).", "HSE06 single point, 3 runs (174 atoms): 583 to 1,109 s each on 16 vCPUs (AMD EPYC, Intel Xeon)."]}